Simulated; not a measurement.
{"formula": "LaHoH2I4", "space_group": "P-6m2", "property": "refractive index and optical absorption", "method": {"name": "r²SCAN+rVV10 by independent particles, moved to HSE06's gap, without excitons, local fields, phonons or spin–orbit coupling", "program": "our DFT code", "known_error": "We have no test with 4f electrons held in the core, and in our tests on 54 other crystals with direct gaps over 1.2 eV, it missed the refractive index measured below the gap by 3% on average."}, "notes": ["The onsets share the error of HSE06's gap. In our tests on six semiconductors with 4f electrons in the core, HSE06's gap was narrower than the measured one, mostly an edge of absorption, by 0.35 eV on average and by up to 0.6.", "The remaining notes are on the crystal's structure and ground state.", "Ho is calculated as trivalent, with its 4f electrons held in the core, so their moment and levels are left out. Its PAW file is pslibrary's, regenerated with an added f projector that was set by agreement with VASP.", "The gap in r²SCAN+rVV10 is usually too narrow, but the 4f levels that are left out, above all Pr's and Tb's, can really lie inside a wide gap, and make the real one narrower still.", "With spin–orbit coupling a gap in r²SCAN+rVV10 is usually too narrow, so it needn't be nearer the real one than the gap without.", "The ground state's values with spin–orbit coupling are our DFT code's without it, plus the changes that VASP finds in r²SCAN, since our DFT code can't add it with our PAW files that hold 4f electrons in the core."], "caution": "Some of these results are doubtful; see the notes after them.", "values": {"refractive_index_at_long_wavelengths": 2.26, "electronic_permittivity": 5.09, "refractive_index_at_589_nm": 2.35, "refractive_index_at_589_nm_by_polarisation": {"across c": 2.36, "along c": 2.33}, "birefringence_at_long_wavelengths": 0.018, "birefringence_at_589_nm": 0.027, "abbe_number": 18, "onset_of_direct_absorption_at_1_per_μm_eV": 4.07, "onset_above_band_gap_eV": 0.54, "onset_of_direct_absorption_at_10_per_μm_eV": 4.39, "direct_absorption_at_589_nm_per_μm": 0, "efficiency_of_an_ideal_solar_cell_0.5_μm_thick_by_direct_absorption_percent": 0.4}, "structure": {"cell": {"a": 4.084, "c": 15.487}, "sites": [["La", "1a", 0, 0, 0], ["Ho", "1b", 0, 0, 0.5], ["H", "1c", "1/3", "2/3", 0], ["H", "1f", "2/3", "1/3", 0.5], ["I", "2h", "1/3", "2/3", 0.3673], ["I", "2i", "2/3", "1/3", 0.1441]], "relaxed_in": "r²SCAN+rVV10", "starting_structure": "a calculated one from the Open Quantum Materials Database"}, "ground_state": {"method": "r²SCAN+rVV10", "program": "our DFT code", "energy_above_hull_meV_per_atom": 17, "magnetic_order_without_4f_moments": "none"}, "notes_on_the_results": {"notes": ["Every transition is moved up by 0.71 eV, which makes the least direct gap 3.64 eV, as in HSE06. The band gap in HSE06 is 3.53 eV, and without phonons nothing is absorbed between the two.", "The transition across r²SCAN+rVV10's least direct gap, at Γ, is forbidden or nearly so: its Kane energy 2|p|²/m is under 0.01 eV. The first transition at that point whose mean Kane energy is 1 eV or more lies 0.54 eV higher.", "Direct absorption that is under 1 per μm, but can still matter in a thick piece, begins at the least direct gap of 3.64 eV.", "Some polarisation reaches 1 per μm at 3.64 eV, and at 4.11 eV all of them do, a spread of 0.47 eV. By axis, it is first reached at 4.07 eV across c and 3.64 eV along c. In between, the strongest absorption falls back to 0.92 per μm, at 4.05 eV.", "Up to 11 eV, the mean ε₂, smoothed by 0.1 eV, has peaks of 9.7 at 6.9 eV and 4.3 at 9.9 eV.", "Local fields would lower the index and the absorption most for light polarised perpendicular to its layers. In our tests on four layered semiconductors, that index less the one within the layers was 0.2 to 0.6 too high, so a large birefringence may be half the real one, and a small one many times too small or of the wrong sign. If p, d or f levels of I form a band edge, spin–orbit coupling mixes them, which can brighten a weak or forbidden transition, though not one that parity forbids, and can shrink the spread between polarisations. The 4f electrons of Ho are held in the core, so every transition from or to them is missing, and the real crystal can absorb light below these onsets. r²SCAN+rVV10 misplaces the f levels of La, so the transitions from or to them are unreliable.", "Spin–orbit coupling, which is left out, narrows the least direct gap by an estimated 0.11 eV, and may move the onsets by as much.", "The remaining notes are on the crystal's structure and ground state.", "The ground state's band edges weren't searched for again with spin–orbit coupling, so its gap with that may be too wide."]}, "run_times": {"this_property": ["Our DFT code, HSE06 single point with band energies (8 atoms, 72 k-points, bands at 1 k-point): 2.3 min on 16 vCPUs (Intel Xeon).", "Our DFT code, r²SCAN+rVV10 single point with independent-particle optics (8 atoms, 98 k-points, 104 bands, k·p interpolation between the k-points): 57 s on 4 vCPUs (Intel Xeon).", "Our DFT code, r²SCAN+rVV10 single point with independent-particle optics (8 atoms, 98 k-points, 1 k-point for the optics, 35 empty bands): 45 s on 4 vCPUs (Intel Xeon).", "Together these used 43 vCPU-minutes."]}}